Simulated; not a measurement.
{"formula": "Hf3PN6", "space_group": "Cmc2_1", "property": "optical response and colour of a metal", "method": {"name": "r²SCAN", "program": "dft", "known_error": "In our tests on 21 metals, its reflectance near 633 nm missed the measured one by 4 percentage points in the median, but by 19 to 28 in copper, TiN and AuAl₂, and in an earlier test by 38 in VN."}, "notes": ["The spectrum is that of independent particles, without local fields or spin–orbit coupling. The free electrons' damping isn't calculated, but taken as 0.1 eV. The transitions between bands are smeared by 0.1 eV, and their lifetimes, which would smooth peaks and dips, are left out.", "A reflectance is a flat surface's at normal incidence, and the colour is that of its mirror reflection in daylight. They and ε are means over polarisations. The film is free-standing and has that mean ε, and the sunlight is AM1.5G. The sphere is far smaller than the wavelength, and a value for a range is a mean over photon energy. The dip is the lowest clear local minimum from 390 to 750 nm, and its place is only rough.", "The lowest plasmon is taken as the first energy at which ε₁ rises through zero with an ε₂ under 2, or under 5 if that zero is sharp. The strongest peak of energy loss can lie far higher. Over 8 eV ε₁ often grazes zero, so the plasmon can be many eV wide, and another zero could have counted. Its energy hasn't been tested against measurement."], "caution": "Some of these results are doubtful; see the notes after them.", "structure": {"cell": {"a": 8.611, "b": 10.758, "c": 4.886}, "sites": [["Hf", "4a", 0, 0.1068, 0], ["Hf", "8b", 0.187, 0.392, 0.0475], ["P", "4a", 0, 0.3035, 0.5927], ["N", "4a", 0, 0.2891, 0.2629], ["N", "4a", 0, 0.4467, 0.7186], ["N", "8b", 0.1514, 0.2392, 0.7415], ["N", "8b", 0.1604, 0.0121, 0.2845]], "relaxed_in": "r²SCAN", "starting_structure": "a calculated one from the Alexandria database"}, "values": {"unscreened_plasma_energy_of_free_electrons_eV": 2.58, "least_unscreened_plasma_energy_over_polarisations_eV": 0.43, "polarisation_of_plasmon_and_onset": "along c", "lowest_plasmon_eV": 14.35, "interband_onset_eV": null, "reflectance_percent": {"450 nm": 19, "550 nm": 18, "633 nm": 19, "650 nm": 20}, "permittivity_at_633_nm": {"ε1": 5.0, "ε2": 1.4}, "dip_in_reflectance": {"wavelength_nm": 480, "reflectance_percent": 18}, "interband_ε2": {"0.5 eV": 6.6, "0.75 eV": 3.3, "1 eV": 3.2, "1.25 eV": 3.0, "1.5 eV": 2.4, "2 eV": 1.4, "3 eV": 1.4, "5 eV": 5.1}, "colour_CIELAB": {"L*": 50, "a*": 1, "b*": -2, "C*": 2}, "sunlight_absorbed_by_an_opaque_piece_percent": 71, "daylight_through_a_10_nm_film_percent": 81, "width_of_hyperbolic_range_eV": 1.27, "absorption_of_a_small_sphere_in_water_um2_per_um3": {"400 to 700 nm": 6.4, "700 to 1350 nm": 10}, "mean_interband_ε2_from_800_to_2500_nm": 3.3}, "ground_state": {"method": "r²SCAN", "program": "dft", "energy_above_hull_meV_per_atom": 74, "magnetic_order": "none"}, "notes_on_the_results": {"notes": ["The free electrons' plasma energy is 2.58 eV (0.4 along a, 0.5 along b and 4.4 along c). The plasmon is given for light polarised along c, where the crystal conducts best. That polarisation's ε₁ first rises through zero at 1.88 eV, but with an ε₂ of 2.4 that is too damped to count as a plasmon. With such a loss a zero counts only if its width is under a fifth of its energy, and this one's width is 0.56 eV. The lowest zero that is sharp, or has little loss, is the plasmon at 14.35 eV.", "Up to 8 eV, the mean ε₂ of the transitions between bands has a local peak of 7.1 at 6.1 eV. For light polarised along c, the ε₂ of the transitions between bands is already over 1 at 0.3 eV, the lowest energy that is looked at, so no onset is given. A clear window, in which it stays under 1 just above the plasmon, is looked for only where the plasmon lies under 5 eV.", "At 633 nm, depending on the polarisation, it reflects 21% along a, 21% along b and 15% along c, a contrast of 6 points.", "Between 0.5 and 5 eV, a small sphere of it in water absorbs with its most prominent peak at 1.60 eV, where its cross-section for each volume is 20 μm² per μm³ and ε is −2.8 + 3.0i for the polarisation that absorbs most. The sphere's plasmon needs ε₁ near −3.5 and a small ε₂.", "From 0.3 eV, the lowest energy that is looked at, to 1.57 eV the crystal is hyperbolic: ε₁ is negative for one polarisation and positive for another, and in both larger in size than ε₂. The loss matters least at 0.64 eV, where ε is 8.2 + 2.1i along a, 7.5 + 1.9i along b and −43 + 15i along c. Its upper end is set by the negative ε₁, and just beyond it ε is −3.1 + 3.1i along c.", "Its free electrons move almost only along one direction. Such a metal often opens a gap by a Peierls distortion, which needs a larger cell or less symmetry than the relaxation allows."]}, "run_times": {"this_property": ["r²SCAN single point with independent-particle optics (20 atoms, 250 k-points, 104 empty bands): 64 min on 16 vCPUs (AMD EPYC)."]}}